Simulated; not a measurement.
{"formula": "MgV3O8", "space_group": "Cm", "property": "band gap", "method": {"name": "HSE06, without phonons or spin–orbit coupling", "program": "dft", "known_error": "In our tests on seven magnetic oxides of Ti or V, HSE06's gap was 0.9 to 2.2 eV wider than the measured one."}, "notes": ["The least direct gap is taken within one spin.", "HSE06's band edges were sought on its k-mesh, at points where the ground state's bands lie at or near their edges, and where its own levels pointed to a narrower gap. So a place that symmetry doesn't fix is usually taken from those bands, and is only rough.", "HSE06 can hold up moments and open a false gap in a compound that is really a metal, as many with one d electron or a mixed valence are.", "Coordinates of k are in the reciprocal axes of the conventional cell.", "The remaining notes are on the crystal's structure and ground state.", "r²SCAN+U can choose the wrong magnetic order, or give one to a crystal that really has none.", "A U can give moments to a compound with one d electron that really has none, as it does the metal SrVO₃, and VO₂, whose ions really pair."], "caution": "The crystal's structure or ground state is in some doubt; see the notes after the results.", "structure": {"cell": {"a": 12.037, "b": 3.695, "c": 6.428, "beta": 106.34}, "sites": [["Mg", "2a", 0, 0, 0], ["V", "2a", 0.106, 0, 0.581], ["V", "2a", 0.304, 0, 0.0301], ["V", "2a", 0.409, 0, 0.6057], ["O", "2a", 0.0718, 0, 0.3203], ["O", "2a", 0.1598, 0, 0.9578], ["O", "2a", 0.2557, 0, 0.6601], ["O", "2a", 0.3478, 0, 0.3221], ["O", "2a", 0.4465, 0, 0.9318], ["O", "2a", 0.573, 0, 0.6205], ["O", "2a", 0.826, 0, 0.0238], ["O", "2a", 0.9505, 0, 0.6477]], "relaxed_in": "r²SCAN+U (U = 1 eV on V)", "starting_structure": "a calculated one from the Alexandria database"}, "values": {"band_gap_eV": 1.8, "gap_type": "indirect", "valence_top_at": "near k = (0.07, 0.47, 0.16)", "conduction_bottom_at": "zone-boundary point k = (1, 0, 0)", "least_direct_gap_eV": 1.94, "least_direct_gap_at": "zone-boundary point k = (0, 0, 0.5)", "sizes_of_the_largest_moments_within_atomic_spheres_μB": {"V": 0.75}}, "ground_state": {"method": "r²SCAN+U", "program": "dft", "energy_above_hull_meV_per_atom": 66, "band_gap_eV": 0.54, "magnetic_order": "ferromagnetic", "kind_of_order_is_decided_in_this_method": false}, "notes_on_the_results": {"notes": ["Both edges belong to the majority spin.", "The remaining notes are on the crystal's structure and ground state.", "Another structure of this formula, one from the Materials Project in space group P2_1/c, lies 63 meV per atom below the crystal.", "The magnetic order is undecided, since the lowest states are too close to rank with confidence."]}, "run_times": {"this_property": ["HSE06 single point with band energies (12 atoms, 72 k-points, bands at 8 k-points, spin-polarised): 61 s on 16 vCPUs (AMD EPYC)."]}}